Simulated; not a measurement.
{"formula": "YB12", "space_group": "Fm-3m", "property": "electron–phonon coupling and superconductivity", "method": {"name": "Harmonic phonons and their coupling to the electrons by linear response in r²SCAN, without spin–orbit coupling, and then the isotropic Eliashberg equations, with an assumed μ* of 0.13, the conventional value (arXiv:cond-mat/9604124), which we take at the phonons' root mean square energy", "program": "dft", "known_error": "In our tests on 39 superconductors it gave 0.3 to 5.5 times the measured transition temperature, and typically 1.3 times, on 20 its λ was typically 1.5 times the value inferred from experiment, and a few metals that hardly superconduct, or don't, got transitions of up to 12 K."}, "notes": ["The mesh of phonons stands for a supercell 13 Å wide. The electrons' smearing of 0.4 eV, with which the phonons were calculated, can hide a weak charge-density wave. For the sums over the Fermi surface, the phonons and their coupling were interpolated onto a much denser mesh.", "A transition temperature of zero means that none was found down to 0.1 K."], "values": {"electron_phonon_coupling_lambda": 0.28, "lambda_by_the_element_that_moves": {"Y": 0.07, "B": 0.21}, "three_lowest_branches_share_of_lambda_percent": 24, "most_strongly_coupled_share_of_the_zone_that_gives_half_of_lambda_percent": 38, "superconducting_temperature_K": 0.0, "superconducting_temperature_at_other_mu_star_K": {"0.10": 0, "0.16": 0}, "superconducting_temperature_anisotropic_K": 0.0, "sommerfeld_coefficient_with_phonon_enhancement_mJ_per_K2_per_mol_of_formula_units": 2.9, "states_of_both_spins_at_fermi_level_per_eV_per_atom": 0.07, "plasma_energy_eV": 5.4, "root_mean_square_fermi_speed_1e6_m_per_s": 1.09, "coupling_weighted_logarithmic_mean_phonon_energy_meV": 45, "coupling_weighted_root_mean_square_phonon_energy_meV": 63, "lambda_times_mean_square_phonon_energy_meV2": 1100, "phonon_energy_below_which_half_of_lambda_lies_meV": 43, "highest_phonon_energy_meV": 130}, "measured": ["Measured: superconducting temperature 4.7 K."], "structure": {"cell": {"a": 7.491}, "sites": [["Y", "4a", 0, 0, 0], ["B", "48i", 0.5, 0.1689, 0.1689]], "relaxed_in": "r²SCAN", "starting_structure": "a measured one from the Crystallography Open Database"}, "ground_state": {"method": "r²SCAN", "program": "dft", "energy_above_hull_meV_per_atom": 0, "magnetic_order": "none"}, "notes_on_the_results": {"notes": ["With an eighth of the points on the mesh for the Fermi surface, λ comes out within 1%. The full mesh's density of states is within 3% of the converged one. The phonons' own mesh wasn't refined. At q = (0.5, 0.5, 0.5) in the reciprocal axes of the cell that is given, where a distortion would double the primitive cell, the phonons are merely interpolated, so an instability there could be missed."]}, "run_times": {"this_property": ["r²SCAN single point, 2 runs (13 atoms): 4 s (5×5×5 k-mesh) and 7 s (1,024 k-points) on 4 vCPUs (AMD EPYC).", "r²SCAN relaxation (13 atoms, 7×7×7 k-mesh, 4 steps): 6 s on 4 vCPUs (AMD EPYC).", "r²SCAN DFPT electron–phonon coupling with its ground state, Boltzmann resistivity and Eliashberg equations (13 atoms, 432 k-points, 16-point q-mesh, 8,192-point fine k- and q-mesh): 52 min on 16 vCPUs (AMD EPYC).", "Together these used 14 vCPU-hours."]}}